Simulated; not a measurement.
{"capacitor": "A film of wurtzite Al₀.₆₇Sc₀.₃₃N (0001), 8 cation planes thick, at the polar bulk's lattice, between Ti-ended TiN(111) electrodes, with Pt in place of the metal of the electrode's first plane at the top face", "model": "It's a periodic stack at 0 K, which starts as one domain with abrupt, coherent interfaces, though the search may move their outermost anions. One slab of the electrode joins the film's top to the next image's bottom, which shorts the capacitor. The cell's area is 27.6 Å², each plane has 3 of the film's cations, and the electrodes are strained onto it. The alloy is one ordered arrangement, with the same composition in every layer, and its rarer cations in zigzag chains of neighbours across the film, so its gap can differ from a random alloy's. Unless a change is named, the film starts stoichiometric, in whole bilayers. Polarisation is counted from the flat, layered form's, so it points to the metal-polar face.", "method": "Plane-wave PAW DFT in VASP 6.6.1 at 520 eV, with 6 irreducible k-points, Gaussian smearing of 0.15 eV and no spin. For each face the learned potential PET-MAD proposed structures, from a basin-hopping search of the registry and the outermost atoms' places, at one orientation of the electrode. Where it found several low ones, they were ranked by three DFT steps each, in a film of 6 cation planes whose middle was held as in the bulk. The whole stack's atoms and its third cell vector were then relaxed in r²SCAN+rVV10, with PET-MAD proposing the steps. Every other method is a single point on that structure. A barrier is the distance from the Fermi level to the film's band edge, extrapolated to its outermost cations along the straight line of the electrostatic potential at its middle's atoms, whose slope is the field. In a polar (001) fluorite that line is fitted with a tail from each face, which falls to 31% a plane, so its field is the one that the middle would have without the faces' distortions. r²SCAN+rVV10's edges are those of a crystal that repeats the film's middle, on a Γ-centred mesh and without spin–orbit coupling. Each other method's edges are those, moved by its difference from r²SCAN+rVV10 in the bulk. r²SCAN+rVV10, PBEsol, LDA and RPBE, whose gaps are too small, are each self-consistent in the whole stack, as is TASK, whose gap is wider. The values with HSE06's edges keep r²SCAN+rVV10's potential and Fermi level in the stack. The polarisation is the Berry phase of the crystal that repeats the middle, and the displacement field adds the electrons' response to the film's field, by PBEsol's optical permittivity. A layer's offset is null where it lacks a fifth or more of the bulk's anions. A contact is a pair within 1.2 times the sum of its covalent radii, and isn't a bond where anions lie between two metals.", "known_errors": "These ideal interfaces miss our marks against measured ones, which are rough, oxidised and full of defects. Our 52 barriers with HSE06's edges are a mean of 0.6 eV (28%) off, counting three that we couldn't calculate as wholly wrong, and their changes between electrodes 0.47 eV (94%), with 71% of signs right. In GaN the Fermi level always came out too near the valence band, by up to 1.2 eV. In our own tests, HSE06 in the whole stack differed from its edges alone by a mean of 0.15 eV, and by up to 0.7 (25%). An electrode twice as thick moved two stacks' barriers by up to 0.07 eV (3%), and Quantum ESPRESSO matched VASP's PBEsol barriers to a mean of 0.01 eV (under 1%). The barriers' changes on switching also miss our mark. Eight are a mean of 0.7 eV (130%) from measured ones, which is worse than guessing no change. SrRuO₃'s screening length on BaTiO₃ is 2.1 and 3.4 times two measured ones. An electrode twice as thick moved two stacks' changes by 0.05 eV (14 and 10%). The four built-in voltages that we checked against measurements were a mean of 1.3 V (about 190%) off, and two had the wrong sign. These energies have no measured values to be checked against. Faces of nearly the same energy can have very different barriers, and the search can miss a lower one. Between HfO₂, Hf₀.₅Zr₀.₅O₂ and ZrO₂ on one electrode, beyond the usual shift between those films, 30% of the barriers differed by over 0.25 eV (14% of their mean), and the worst by 2.5 eV, which can reverse the change on switching. So such a difference may come from the face that was found, and not from the film or electrode.", "numerical_checks": {"polarised_upwards": "The relaxation took 5 DFT points, and left a largest force of 0.020 eV/Å. A single point with spin ended with no moment over 0.05 µB. A finer k-mesh moves PBEsol's barriers by up to 0.027 eV (1.0% of its gap), and the voltage across the film from 1.489 to 1.477 V (by 1%).", "polarised_downwards": "The relaxation took 3 DFT points, and left a largest force of 0.024 eV/Å. A single point with spin ended with no moment over 0.05 µB. A finer k-mesh moves PBEsol's barriers by up to 0.014 eV (0.5% of its gap), and the voltage across the film from 0.005 to 0.020 V."}, "doubts": ["The electrode is strained by up to 5.6%."], "the_film's_bulk": {"lattice": "stress-free", "atoms_in_its_cell": 12, "that_cell's_r²SCAN+rVV10_edges_A": [5.636, 5.657, 4.96], "angles_deg": [90.0, 90.0, 119.9], "gaps_eV": {"r²SCAN+rVV10": 3.28, "PBEsol": 2.8, "LDA": 2.75, "RPBE": 2.94, "TASK": 3.93, "HSE06": 4.2}, "the_polar_phase's_r²SCAN+rVV10_polarisation_across_the_film_uC_per_cm2": 106.3, "its_PBEsol_optical_permittivity": 5.7}, "the_electrodes": {"crystal": "rock-salt TiN", "face": "Ti-ended TiN(111)", "r²SCAN+rVV10_bulk_a_b_c_A": [4.222, 4.222, 4.222], "principal_strains_to_fit_the_film_percent": [-5.1, -5.6], "atomic_planes": 7, "atoms_in_its_first_plane": {"Ti": 4}}, "on_switching": {"about": "Each polarity has its own lowest interfaces, so these include any change in their bonding or registry, which a real electrode may not follow. The effective screening length is ε₀ times the barrier's change over the displacement field's, and is negative where that bonding outweighs the imperfect screening.", "the_bottom_electrode": {"electron_barrier_with_the_polarisation_pointing_away_less_towards_it_eV": {"r²SCAN+rVV10": -1.04, "PBEsol": -0.9, "LDA": -0.87, "RPBE": -0.94, "TASK": -1.16, "the_methods_agree_in_sign": "yes", "PBEsol_on_a_finer_k-mesh": -0.91}, "r²SCAN+rVV10_effective_screening_length_A": -0.041}, "the_top_electrode": {"electron_barrier_with_the_polarisation_pointing_away_less_towards_it_eV": {"r²SCAN+rVV10": -0.64, "PBEsol": -0.58, "LDA": -0.56, "RPBE": -0.59, "TASK": -0.67, "the_methods_agree_in_sign": "yes", "PBEsol_on_a_finer_k-mesh": -0.54}, "r²SCAN+rVV10_effective_screening_length_A": -0.025}, "built-in_voltage_as_the_top's_electron_barrier_less_the_bottom's_interpolated_to_no_displacement_field_V": {"r²SCAN+rVV10": 0.76, "PBEsol": 0.71, "LDA": 0.71, "RPBE": 0.7, "TASK": 0.88, "the_methods_agree_in_sign": "yes"}, "mean_of_the_two_electron_barriers_upwards_less_downwards_eV": {"r²SCAN+rVV10": -0.2, "PBEsol": -0.16, "LDA": -0.16, "RPBE": -0.18, "TASK": -0.24, "the_methods_agree_in_sign": "yes"}, "energy_polarised_upwards_less_downwards_J_per_m2": {"r²SCAN+rVV10": -1.94, "PBEsol": -1.88, "LDA": -1.88, "RPBE": -2.04, "the_methods_agree_in_sign": "yes", "PBEsol_on_a_finer_k-mesh": -1.95}, "r²SCAN+rVV10_voltage_on_the_top_electrode_that_would_make_both_equally_stable_to_first_order_V": 0.86}, "what_the_change_does": {"about": "These are against the same capacitor with no change. The changed face was searched afresh, so they include any change in its reconstruction or registry, which can outweigh a small change's own effect.", "without_the_change": "It stays polar, with 106% of the bulk's polarisation across its middle.", "polarised_upwards": {"outcome": "It stays polar, with 108% of the bulk's polarisation across its middle.", "shift_of_the_top's_electron_barrier_eV": {"r²SCAN+rVV10": 0.55, "PBEsol": 0.49, "LDA": 0.49, "RPBE": 0.47, "TASK": 0.68, "the_methods_agree_in_sign": "yes"}}, "polarised_downwards": {"outcome": "It stays polar, with 101% of the bulk's polarisation across its middle.", "shift_of_the_top's_electron_barrier_eV": {"r²SCAN+rVV10": 0.95, "PBEsol": 0.85, "LDA": 0.85, "RPBE": 0.86, "TASK": 1.13, "the_methods_agree_in_sign": "yes"}}}, "polarised_upwards": {"outcome": "It stays polar, with 108% of the bulk's polarisation across its middle.", "between_the_outermost_cation_planes_A": 17.58, "barriers_at_the_bottom_and_top_eV": {"HSE06's edges on r²SCAN+rVV10's line-up": {"for_electrons": [1.03, 2.67], "for_holes": [3.26, 1.61]}, "r²SCAN+rVV10": {"for_electrons": [0.69, 2.33], "for_holes": [2.68, 1.04]}, "PBEsol": {"for_electrons": [0.5, 1.99], "for_holes": [2.38, 0.89]}, "LDA": {"for_electrons": [0.48, 1.94], "for_holes": [2.36, 0.9]}, "RPBE": {"for_electrons": [0.59, 2.09], "for_holes": [2.44, 0.94]}, "TASK": {"for_electrons": [0.95, 2.79], "for_holes": [3.06, 1.22]}, "PBEsol_on_a_finer_k-mesh": {"for_electrons": [0.49, 1.97], "for_holes": [2.4, 0.92]}}, "upward_field_in_the_film_MV_per_cm": {"r²SCAN+rVV10": 9.3, "PBEsol": 8.5, "LDA": 8.3, "RPBE": 8.6, "TASK": 10.5}, "r²SCAN+rVV10_in_the_middle": {"upward_polarisation_of_its_structure_at_no_field_uC_per_cm2": 114.6, "upward_displacement_field_uC_per_cm2": 119.3, "strain_across_the_film_percent": 0.8}, "r²SCAN+rVV10_cation_planes_from_the_bottom": {"height_A": [0.0, 2.48, 4.97, 7.48, 9.98, 12.48, 15.02, 17.58], "cations'_offset_above_their_layer's_anions_A": [0.64, 0.54, 0.55, 0.55, 0.54, 0.55, 0.58, 0.56], "that_offset_in_the_bulk_A": [0.5, 0.5, 0.5, 0.5, 0.5, 0.5, 0.5, 0.5], "states_at_the_Fermi_level_per_eV_and_cation": [0.1, 0.01, 0.0012, 0.00012, 8.2e-05, 0.00023, 0.0037, 0.011], "cations'_mean_Bader_charge_e": [2.15, 2.23, 2.23, 2.22, 2.22, 2.23, 2.23, 2.17]}, "r²SCAN+rVV10_interfaces": {"bottom": {"outermost_cations_to_the_electrode's_first_plane_A": 2.46, "that_plane's_buckling_A": 0.09, "outermost_non-metals'_heights_beyond_those_cations_A": {"N": [0.23, 0.84, 0.86]}, "contacts_from_the_film_to_the_electrode": [{"pair": "N–Ti", "per_nm2": 25.3, "shortest_and_mean_A": [2.18, 2.29]}, {"pair": "Al–Ti", "per_nm2": 14.5, "shortest_and_mean_A": [2.63, 2.86]}, {"pair": "Sc–Ti", "per_nm2": 14.5, "shortest_and_mean_A": [2.7, 3.19]}], "Bader_charge_of_the_electrode's_nearer_half_e_per_nm2": 7.16, "outermost_non-metals'_mean_Bader_charges_e": {"N": -2.18}, "search": "Of 192 structures relaxed on PET-MAD, no other was distinct and low enough to try in DFT."}, "top": {"outermost_cations_to_the_electrode's_first_plane_A": 2.28, "that_plane's_buckling_A": 0.11, "outermost_non-metals'_heights_beyond_those_cations_A": {"N": [-0.76, -0.75, -0.18]}, "contacts_from_the_film_to_the_electrode": [{"pair": "Al–Pt", "per_nm2": 14.5, "shortest_and_mean_A": [2.4, 2.71]}, {"pair": "N–Pt", "per_nm2": 3.6, "shortest_and_mean_A": [2.41, 2.41]}, {"pair": "Sc–Pt", "per_nm2": 14.5, "shortest_and_mean_A": [2.52, 3.08]}], "Bader_charge_of_the_electrode's_nearer_half_e_per_nm2": -6.91, "outermost_non-metals'_mean_Bader_charges_e": {"N": -2.16}, "search": "PET-MAD relaxed 192 structures, and DFT tried 4. In J/m² over the chosen one they had 0.00, 0.02, 0.03, 0.23 in r²SCAN+rVV10, roughly, and 0.00, 0.07, 0.07, 0.18 on PET-MAD."}}, "r²SCAN+rVV10_structure": {"formula": "N36Sc8Al16Pt4Ti12", "cell_A": [[5.636, 0.0, 0.0], [-2.818, 4.905, 0.0], [-0.229, -0.777, 30.588]], "atoms_x_y_z_A": "Ti 0.34 0.81 -4.91; Ti 1.75 3.26 -4.91; Ti -1.07 3.27 -4.91; Ti 3.16 0.81 -4.91; N 4.56 1.63 -3.69; N 3.16 4.11 -3.68; N 0.33 4.07 -3.67; N 1.77 1.62 -3.66; Ti 1.74 4.90 -2.49; Ti 0.34 2.43 -2.48; Ti 3.17 2.51 -2.47; Ti -1.05 4.90 -2.40; N 1.73 3.12 -0.86; N 4.56 1.78 -0.84; N 1.98 0.00 -0.23; Al -0.02 3.24 -0.01; Al 2.80 1.66 -0.01; Sc 5.55 0.00 0.02; N 2.96 1.84 1.83; N 0.15 3.07 1.84; N 5.50 0.00 2.15; Sc 1.98 0.00 2.36; Al -0.92 1.69 2.54; Al 1.90 3.22 2.54; N -1.01 1.80 4.39; N 1.81 3.11 4.39; N 2.07 0.00 4.50; Sc 5.61 0.00 4.90; Al 0.04 3.24 5.01; Al 2.85 1.67 5.01; N 0.11 3.13 6.87; N 2.92 1.78 6.87; N 5.52 0.00 7.05; Sc 1.97 0.00 7.45; Al -0.93 1.69 7.50; Al 1.89 3.23 7.50; N -1.01 1.79 9.37; N 1.80 3.12 9.37; N 2.05 0.00 9.57; Sc 5.59 0.00 9.90; Al 0.03 3.22 10.02; Al 2.85 1.69 10.02; N 0.10 3.13 11.89; N 2.92 1.79 11.89; N 5.50 0.00 11.99; Sc 1.93 0.00 12.43; Al -0.92 1.66 12.50; Al 1.90 3.25 12.50; N -0.97 1.73 14.38; N 1.85 3.18 14.38; N 2.00 0.00 14.55; Al 0.04 3.23 14.98; Al 2.86 1.68 14.98; Sc 5.60 0.00 15.11; N 0.14 3.13 16.82; N 2.96 1.79 16.82; N 5.52 0.00 17.40; Sc 2.07 0.01 17.56; Al -0.94 1.77 17.59; Al 1.88 3.14 17.59; Pt 0.08 0.00 19.80; Pt 1.52 2.43 19.86; Pt -1.28 2.49 19.86; Pt 2.98 0.01 19.91; N 0.11 0.03 21.90; N 1.52 2.49 22.09; N -1.29 2.49 22.09; N 2.93 0.04 22.10; Ti 2.93 3.31 23.00; Ti 4.34 0.86 23.01; Ti 1.52 0.85 23.01; Ti 0.11 3.31 23.06; N -1.31 4.13 24.43; N 2.93 1.67 24.43; N 0.11 1.66 24.44; N 1.53 4.12 24.44"}}, "polarised_downwards": {"outcome": "It stays polar, with 101% of the bulk's polarisation across its middle.", "between_the_outermost_cation_planes_A": 17.39, "barriers_at_the_bottom_and_top_eV": {"HSE06's edges on r²SCAN+rVV10's line-up": {"for_electrons": [2.07, 2.03], "for_holes": [2.16, 2.2]}, "r²SCAN+rVV10": {"for_electrons": [1.73, 1.7], "for_holes": [1.59, 1.62]}, "PBEsol": {"for_electrons": [1.4, 1.41], "for_holes": [1.43, 1.42]}, "LDA": {"for_electrons": [1.35, 1.38], "for_holes": [1.44, 1.4]}, "RPBE": {"for_electrons": [1.53, 1.5], "for_holes": [1.45, 1.47]}, "TASK": {"for_electrons": [2.11, 2.13], "for_holes": [1.85, 1.84]}, "PBEsol_on_a_finer_k-mesh": {"for_electrons": [1.4, 1.42], "for_holes": [1.43, 1.41]}}, "upward_field_in_the_film_MV_per_cm": {"r²SCAN+rVV10": -0.2, "PBEsol": 0.0, "LDA": 0.2, "RPBE": -0.1, "TASK": 0.1}, "r²SCAN+rVV10_in_the_middle": {"upward_polarisation_of_its_structure_at_no_field_uC_per_cm2": -106.9, "upward_displacement_field_uC_per_cm2": -107.0, "strain_across_the_film_percent": 0.1}, "r²SCAN+rVV10_cation_planes_from_the_bottom": {"height_A": [0.0, 2.5, 4.97, 7.46, 9.94, 12.42, 14.9, 17.39], "cations'_offset_above_their_layer's_anions_A": [-0.53, -0.5, -0.51, -0.51, -0.51, -0.5, -0.51, -0.47], "that_offset_in_the_bulk_A": [-0.5, -0.5, -0.5, -0.5, -0.5, -0.5, -0.5, -0.5], "states_at_the_Fermi_level_per_eV_and_cation": [0.043, 0.011, 0.0016, 0.00044, 8.2e-05, 0.00015, 0.0012, 0.0093], "cations'_mean_Bader_charge_e": [1.76, 2.22, 2.23, 2.23, 2.23, 2.23, 2.23, 2.22]}, "r²SCAN+rVV10_interfaces": {"bottom": {"outermost_cations_to_the_electrode's_first_plane_A": 2.6, "that_plane's_buckling_A": 0.22, "outermost_non-metals'_heights_beyond_those_cations_A": {"N": [-0.55, -0.55, -0.49]}, "contacts_from_the_film_to_the_electrode": [{"pair": "Sc–Ti", "per_nm2": 25.3, "shortest_and_mean_A": [2.79, 3.69]}, {"pair": "Al–Ti", "per_nm2": 21.7, "shortest_and_mean_A": [2.99, 3.01]}], "Bader_charge_of_the_electrode's_nearer_half_e_per_nm2": 0.49, "outermost_non-metals'_mean_Bader_charges_e": {"N": -2.23}, "search": "PET-MAD relaxed 192 structures, and DFT tried 4. In J/m² over the chosen one they had 0.00, 0.58, 0.59, 0.72 in r²SCAN+rVV10, roughly, and 0.00, 0.15, 0.19, 0.21 on PET-MAD."}, "top": {"outermost_cations_to_the_electrode's_first_plane_A": 2.49, "that_plane's_buckling_A": 0.09, "outermost_non-metals'_heights_beyond_those_cations_A": {"N": [0.28, 0.46, 0.67]}, "contacts_from_the_film_to_the_electrode": [{"pair": "N–Pt", "per_nm2": 14.5, "shortest_and_mean_A": [2.09, 2.19]}, {"pair": "Sc–Pt", "per_nm2": 14.5, "shortest_and_mean_A": [2.63, 3.16]}, {"pair": "Al–Pt", "per_nm2": 10.9, "shortest_and_mean_A": [2.8, 2.9]}], "Bader_charge_of_the_electrode's_nearer_half_e_per_nm2": 0.48, "outermost_non-metals'_mean_Bader_charges_e": {"N": -1.85}, "search": "PET-MAD relaxed 192 structures, and DFT tried 3. In J/m² over the chosen one they had 0.00, 0.09, 0.25 in r²SCAN+rVV10, roughly, and 0.00, 0.14, 0.28 on PET-MAD."}}, "r²SCAN+rVV10_structure": {"formula": "N36Sc8Al16Ti12Pt4", "cell_A": [[5.636, 0.0, 0.0], [-2.818, 4.905, 0.0], [-0.502, -2.668, 30.57]], "atoms_x_y_z_A": "N 2.31 2.46 -6.32; N 3.72 0.01 -6.32; N -1.92 4.90 -6.32; N -0.51 2.46 -6.31; Ti 2.30 0.82 -5.04; Ti 3.72 3.27 -5.04; Ti 0.90 3.27 -5.04; Ti 5.13 0.82 -5.04; N -0.53 4.09 -3.80; N 3.73 1.66 -3.80; N 2.32 4.08 -3.80; N 0.90 1.64 -3.79; Ti 3.72 0.01 -2.74; Ti -0.48 2.48 -2.57; Ti 2.32 2.44 -2.57; Ti 0.87 0.01 -2.52; Al -1.86 3.26 -0.02; Al 0.95 1.65 -0.02; Sc 0.92 4.90 0.04; N -2.61 4.90 0.49; N 2.73 1.81 0.55; N -0.09 3.09 0.55; Al 2.80 1.69 2.44; Al -0.02 3.21 2.44; Sc -2.74 4.90 2.60; N 0.78 4.90 2.85; N -1.78 3.10 3.07; N 1.04 1.80 3.07; Al 3.77 3.21 4.94; Al 0.96 1.69 4.94; Sc 0.86 4.90 5.02; N -2.68 4.90 5.33; N 2.73 1.78 5.55; N -0.09 3.12 5.55; Al 2.81 1.68 7.43; Al -0.01 3.22 7.43; Sc -2.75 4.90 7.51; N 0.80 4.90 7.84; N -1.79 3.12 8.02; N 1.03 1.78 8.03; Al 3.77 3.22 9.90; Al 0.95 1.68 9.91; Sc 0.88 4.90 10.00; N -2.67 4.90 10.32; N 2.73 1.78 10.50; N -0.09 3.12 10.51; Al 2.81 1.68 12.38; Al -0.01 3.22 12.39; Sc -2.75 4.90 12.49; N 0.79 4.90 12.80; N 1.03 1.78 12.98; N -1.79 3.11 13.00; Al 0.95 1.68 14.85; Al 3.77 3.23 14.88; Sc 3.68 0.01 14.97; N 0.14 0.00 15.27; N -0.07 3.12 15.46; N 2.70 1.80 15.48; Al -0.01 3.22 17.35; Al 2.81 1.66 17.36; Sc -2.79 4.86 17.45; N 0.75 4.90 17.67; N -1.76 3.09 17.85; N 1.04 1.79 18.06; Pt 3.35 0.42 19.82; Pt -1.26 3.07 19.88; Pt 1.71 2.96 19.90; Pt 0.50 0.78 19.91; N 3.21 0.61 21.85; N 1.82 3.08 21.88; N 0.39 0.57 21.89; N -1.00 3.06 21.89; Ti 1.81 1.43 22.89; Ti 0.39 3.89 22.89; Ti 4.62 1.43 22.89; Ti 3.22 3.88 22.94"}}, "notes_on_the_results": {"doubts": ["With the film polarised upwards, the top electrode's plane 1, counted from the film, slid over the next by 1.6 Å, out of its crystal's stacking.", "With the film polarised downwards, the top electrode's plane 1, counted from the film, slid over the next by 1.6 Å, out of its crystal's stacking."]}, "run_times": ["r²SCAN+rVV10 relaxation of the film's bulk crystal in VASP (12 atoms): 1,844 s on 32 vCPUs (AMD EPYC).", "r²SCAN+rVV10, PBEsol, LDA, RPBE, TASK band edges of the film's bulk crystal in VASP (12 atoms): 82 s on 32 vCPUs (Intel Xeon).", "HSE06 band edges of the film's bulk crystal in VASP (12 atoms): 927 s on 32 vCPUs (AMD EPYC).", "r²SCAN+rVV10 Berry phases and PBEsol optical permittivity of the film's bulk crystal in VASP (12 atoms): 672 s on 32 vCPUs (AMD EPYC).", "r²SCAN+rVV10 relaxation of an electrode's bulk crystal in VASP (8 atoms): 752 s on 16 vCPUs (AMD EPYC).", "search for an interface's structure with the learned potential PET-MAD, 4 runs (52 atoms): 140 to 355 s each on 32 vCPUs (AMD EPYC, Intel Xeon).", "first relaxation of a capacitor with the learned potential PET-MAD, 14 runs (64 to 76 atoms): 12 to 17 s each on 8 vCPUs (AMD EPYC, Intel Xeon).", "r²SCAN+rVV10 relaxation of a capacitor in VASP, with steps from PET-MAD, 14 runs (64 to 76 atoms): 835 to 1,923 s each on 32 vCPUs (AMD EPYC, Intel Xeon).", "r²SCAN+rVV10 single point of a capacitor in VASP, with Bader charges by critic2, 3 runs (76 atoms): 505 to 549 s each on 32 vCPUs (AMD EPYC).", "PBEsol, LDA, RPBE single points of a capacitor in VASP, 3 runs (76 atoms): 400 to 489 s each on 32 vCPUs (AMD EPYC, Intel Xeon).", "PBEsol single point of a capacitor in VASP, 3 runs (76 atoms): 373 to 503 s each on 32 vCPUs (AMD EPYC).", "r²SCAN+rVV10 single point of a capacitor with spin in VASP, 3 runs (76 atoms): 910 to 1,366 s each on 32 vCPUs (AMD EPYC).", "TASK single point of a capacitor in VASP, 3 runs (76 atoms): 473 to 637 s each on 32 vCPUs (Intel Xeon).", "r²SCAN+rVV10 band edges and Berry phase of a crystal that repeats the film's middle in VASP, 3 runs (12 atoms): 74 to 105 s each on 32 vCPUs (AMD EPYC, Intel Xeon)."]}